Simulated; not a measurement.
{"series": "Pt(CH3)3(Cp)* → Pt(cyclo[CCHCHCHCH])(CH3)3* + H* (Cp is cyclopentadienyl, C5H5) on PtSi(011)", "what_changes": "the layer that covers the face", "about": "These values are gathered from the members' own records, and the series may have further members that aren't given here. A pair of members is compared in the methods that have both. The methods disagree on it if two put it in opposite orders, each by more than any stated margin, and it's otherwise too close to tell if one is within that margin. Signs are counted likewise. A percentage is null where the mean size is within the margin. Agreement between methods doesn't show that they're right.", "quantities": [{"quantity": "the top above the free molecule, in eV", "methods_and_checks": ["Plane-wave PAW DFT. rev-vdW-DF2 made the structures and vibrations, from starts that learned potentials proposed, and r²SCAN+rVV10, optB88-vdW and RPBE are single points on those structures. optB88-vdW is close kin to rev-vdW-DF2, so their agreement shows little. RPBE has no dispersion, so it binds large fragments too weakly, to the slab and to each other. A star marks what is adsorbed. Energies are electronic, with no zero-point energy unless they say so. PET-MAD ran with D3 dispersion. A covered cell keeps its whole layer, and no barrier to getting through that is counted. Against 15 barriers of small molecules on Ru, Rh, Ir and NiAl, derived from measurements (three are those of functionals that match molecular beams, one of them RPBE), the mean absolute error was 0.41 eV (46% of the mean size) in rev-vdW-DF2, 0.50 (55%) in r²SCAN+rVV10, 0.35 (39%) in optB88-vdW and 0.16 (18%) in RPBE. On average rev-vdW-DF2 put the 7 from the gas 0.56 eV (77%) too low, the 5 splittings on the surface 0.29 eV (31%) too low and the 3 recombinations 0.28 eV (22%) too high. In rev-vdW-DF2, 29 differences between them of over 0.2 eV (0.87 on average) were 58% off, and 86% had the right sign. So rev-vdW-DF2 missed our pass mark (0.2 eV and 25%, with differences under 50% off and 85% right in sign). RPBE met it. Trends between faces are barely tested. No measured case had a halogen, a precursor or a large ligand, or was on Mo or a silicide. That check is of clean faces. Among spectators only two values were checked, water's binding among O on Ru and CO's barrier to burning among O on Rh (with 0.44 of a layer, against the measured 0.5), and the mean absolute error was 0.18 eV (20% of the mean size) in rev-vdW-DF2, 0.33 (37%) in r²SCAN+rVV10, 0.18 (21%) in optB88-vdW and 0.27 (30%) in RPBE. These are too few for a pass."], "members": [{"member": "none", "rev-vdW-DF2": -0.19, "r²SCAN+rVV10": -0.41, "optB88-vdW": -0.23, "RPBE": 1.08}, {"member": "H*, 4 in the cell, or 2.5 a nm²", "note": "Its own record lists doubts.", "rev-vdW-DF2": -0.21, "r²SCAN+rVV10": -0.43, "optB88-vdW": -0.25, "RPBE": 1.06}, {"member": "CH3*, 6 in the cell, or 3.8 a nm²", "rev-vdW-DF2": -0.47, "r²SCAN+rVV10": -0.67, "optB88-vdW": -0.63, "RPBE": 1.51}, {"member": "N(CH3)2*, 6 in the cell, or 3.8 a nm²", "rev-vdW-DF2": 0.52, "r²SCAN+rVV10": 0.24, "optB88-vdW": 0.33, "RPBE": 2.51}, {"member": "Cl*, 9 in the cell, or 5.7 a nm²", "note": "Its own record lists doubts. ", "rev-vdW-DF2": 0.89, "r²SCAN+rVV10": 0.85, "optB88-vdW": 0.7, "RPBE": 2.78}, {"member": "I*, 9 in the cell, or 5.7 a nm²", "note": "Its own record lists doubts. ", "rev-vdW-DF2": 1.44, "r²SCAN+rVV10": 1.45, "optB88-vdW": 1.31, "RPBE": 3.66}, {"member": "Si*, 25 in the cell, or 15.8 a nm²", "note": "On the lowest proposed path DFT found no saddle, and its start relaxed straight to the products. Its own record lists doubts.", "rev-vdW-DF2": 0.1, "r²SCAN+rVV10": 0.08, "optB88-vdW": -0.08, "RPBE": 1.25}, {"member": "Pt*, 28 in the cell, or 17.7 a nm²", "note": "Its own record lists doubts.", "rev-vdW-DF2": -0.93, "r²SCAN+rVV10": -1.17, "optB88-vdW": -1.06, "RPBE": 0.88}], "agreement": {"margin": 0.05, "all methods but RPBE": {"on_each_member's_sign": {"agree": 7, "disagree": 1}, "on_each_pair's_order": {"agree": 27, "disagree": 0, "too_close_to_tell": 1}}, "all methods": {"on_each_member's_sign": {"agree": 3, "disagree": 5}, "on_each_pair's_order": {"agree": 24, "disagree": 3, "too_close_to_tell": 1}}, "r²SCAN+rVV10 against rev-vdW-DF2": {"on_each_member's_sign": {"agree": 8, "disagree": 0}, "on_each_pair's_order": {"agree": 27, "disagree": 0, "too_close_to_tell": 1}, "mean_difference": -0.151, "mean_absolute_difference_as_percent_of_the_mean_size": 25.9, "mean_absolute_difference_in_changes_between_members_as_percent_of_their_mean_size": 14.3}, "optB88-vdW against rev-vdW-DF2": {"on_each_member's_sign": {"agree": 7, "disagree": 1}, "on_each_pair's_order": {"agree": 27, "disagree": 0, "too_close_to_tell": 1}, "mean_difference": -0.133, "mean_absolute_difference_as_percent_of_the_mean_size": 22.3, "mean_absolute_difference_in_changes_between_members_as_percent_of_their_mean_size": 7.7}, "RPBE against rev-vdW-DF2": {"on_each_member's_sign": {"agree": 4, "disagree": 4}, "on_each_pair's_order": {"agree": 24, "disagree": 3, "too_close_to_tell": 1}, "mean_difference": 1.7, "mean_absolute_difference_as_percent_of_the_mean_size": 285.9, "mean_absolute_difference_in_changes_between_members_as_percent_of_their_mean_size": 51.4}}}]}